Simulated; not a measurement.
{"title": "The residual resistivity of CuAl (space group C2/m) with a long-range order of 0.00", "composition, at.%": {"Al": 50.0, "Cu": 50.0}, "the perfect crystal": "CuAl (space group C2/m), C2/m (12)", "series": ["The residual resistivity of CuAl (space group C2/m) as it loses its order", "The residual resistivity of aluminides with a long-range order of about 0"], "method": "The Kubo–Greenwood formula, summed by our own script on the levels and velocities of plane-wave PAW DFT in VASP 6.6.1, in r²SCAN, PBEsol and LDA, all on structures that PBEsol relaxed at 400 eV on 2×2×2 k-points. Each method has one self-consistent run on each cell, on 8 other inequivalent k-points, at 400 eV, with a Gaussian smearing of 0.1 eV and the PBE PAW datasets Al and Cu. The runs have no spin, and no moments were tried. A periodic cell conducts perfectly by itself, so each one's conductivity, as a mean over directions, was summed with an added scattering rate η of 0.1 to 0.5 eV (a Lorentzian's half width), and fitted to 1/(ρ + aη) + cη. The result is the cells' mean ρ, and the extrapolation is our own. The atoms are at rest, so it leaves out phonons, as well as grain boundaries, surfaces, spin–orbit coupling and localisation beyond the cell.", "structures found by": "Three supercells of different shapes each had 100 Al and 100 Cu sites. In each, 50 random atoms of each element swapped places. The long-range order is 1 less the shares of each element's sites that hold the other, so that 0 is random. Each cell was shaken and relaxed on the learned potential PET-MAD, and PBEsol then relaxed its atoms and its cell. The disorder is frozen in, and wasn't annealed. We didn't calculate whether the crystal would hold so much, or would hold it in this form, so a real film may instead have other defects, clusters or a second phase.", "our tests": "We compared about 680 of our results with about 3 defects for each 100 sites, in PBEsol, with the dilute limit by another method and program, which they needn't match exactly. In hosts with ample carriers, about 530 defects with no spin gave a median of 0.99 times that limit, with four fifths between 0.78 and 1.22 times, and all between 0.3 and 2.5. Another 70 weak scatterers, whose limit is under 5 µΩ·cm, gave 0.8 to 2.3 times, and 34 that were run with spin 0.2 to 1.9. In semimetals and other hosts with few carriers, 46 gave 0.1 to 3.3 times. That leaves out the cases that we call unresolved and ten whose guests lay in another place, and no larger amount was compared. The functionals share these errors, so their spread is no bound on them.", "lab check": "This method narrowly passed its lab check on crystals. r²SCAN (or PBEsol, for three with moments) was off by a factor of 1.32 on average, where our limit for passing is 1.35, against the measured residual resistivities of 21 crystals with 2 to 26% of vacancies or solutes. It gave 0.6 to 1.3 times the measured value, but 3.5 times for one nitride whose perfect crystal is unstable. It put in the right order all ten pairs that differ only in amount, and whose measured values differ by over 20%. None had interstitials or exchanged atoms, and none was of NiAl, TiN, Ru, Mo, Rh or Ir.", "doubts": ["Some of these results are doubtful; see the notes after them."], "results": {"r²SCAN": {"the residual resistivity, in µΩ·cm": 61.5, "the same from each cell alone, µΩ·cm": [59.1, 64.4, 61.0], "the same from η of 0.2 to 0.6 eV, µΩ·cm": 65.0, "states at the Fermi level, per eV and atom": 0.25, "the perfect crystal's states there": 0.17, "energy over the perfect crystal, eV per atom": 0.133}, "PBEsol": {"the residual resistivity, in µΩ·cm": 56.3, "the same from each cell alone, µΩ·cm": [54.7, 57.8, 56.5], "the same from η of 0.2 to 0.6 eV, µΩ·cm": 59.3, "states at the Fermi level, per eV and atom": 0.27, "the perfect crystal's states there": 0.19, "energy over the perfect crystal, eV per atom": 0.129}, "LDA": {"the residual resistivity, in µΩ·cm": 54.6, "the same from each cell alone, µΩ·cm": [52.9, 56.1, 54.8], "the same from η of 0.2 to 0.6 eV, µΩ·cm": 57.5, "states at the Fermi level, per eV and atom": 0.27, "the perfect crystal's states there": 0.19, "energy over the perfect crystal, eV per atom": 0.138}}, "the methods' range, as % of their mean": 12, "each element's rough share of the states at the Fermi level within the atoms' spheres, in r²SCAN, %": {"Al": 28, "Cu": 72}, "the relaxed cells, in PBEsol": {"density, g/cm³": 5.49, "the perfect crystal's density, g/cm³": 5.52, "swelling over the perfect crystal with as many sites, % by volume (unsure by 0.5 points or more)": 0.4, "the largest principal strain of any cell against the perfect crystal, at equal volumes, % (unsure by up to 2 points)": 6.1, "rms move of the atoms from their sites, Å": 0.86, "shortest and typical distance from an atom of the first element to the nearest of the second, Å": {"Al–Al": [2.55, 2.67], "Al–Cu": [2.34, 2.46], "Cu–Cu": [2.39, 2.48]}}, "the first cell": {"vectors, Å": [[-1.449, 6.271, 10.708], [3.725, 12.44, -5.194], [-14.543, 2.11, -5.951]], "atoms, Å": [["Al", -8.16, 10.75, -7.28], ["Al", -11.81, 16.42, 1.96], ["Al", -9.15, 11.07, -3.54], ["Al", -4.51, 16.98, 0.34], ["Al", -12.46, 10.16, -7.18], ["Al", -2.04, 16.47, 1.29], ["Al", -1.08, 12.42, -4.88], ["Al", -6.75, 12.64, -4.05], ["Al", 1.64, 12.53, -3.84], ["Al", -9.12, 12.32, 3.37], ["Al", -11.85, 12.47, 1.98], ["Al", -4.69, 12.67, 2.09], ["Al", -10.07, 6.3, -6.03], ["Al", -3.55, 12.46, -0.66], ["Al", -6.55, 12.12, 4.12], ["Al", -12.55, 7.3, -7.53], ["Al", -2.02, 12.48, 1.44], ["Al", -6.3, 15.63, 1.89], ["Al", -5.82, 13.96, -0.26], ["Al", -10.53, 16.52, -4.23], ["Al", -7.87, 8.48, -3.19], ["Al", 0.48, 9.97, -2.18], ["Al", -0.96, 8.23, -4.35], ["Al", -8.31, 8.39, -5.79], ["Al", -5.63, 8.31, -4.91], ["Al", -2.22, 8.26, -1.6], ["Al", -9.99, 8.36, -1.63], ["Al", 0.25, 14.31, 6.86], ["Al", -6.65, 8.28, 1.52], ["Al", -10.41, 8.23, 3.89], ["Al", -4.7, 8.45, -0.39], ["Al", -9.29, 8.41, 1.12], ["Al", -1.85, 7.68, 1.43], ["Al", -7.65, 14.24, -7.59], ["Al", -1.48, 10.68, -0.54], ["Al", -10.96, 18.52, 0.28], ["Al", -2.66, 10.01, -5.53], ["Al", -10.69, 12.25, -6.75], ["Al", -8.13, 18.18, 1.53], ["Al", -3.33, 10.37, 3.23], ["Al", -12.48, 12.46, -2.97], ["Al", 1.32, 10.29, 0.38], ["Al", -0.79, 10.2, 2.15], ["Al", -7.95, 9.78, 3.34], ["Al", -9.2, 14.0, -3.67], ["Al", -3.74, 4.24, -3.06], ["Al", -2.01, 10.69, 8.2], ["Al", -2.48, 10.2, 5.65], ["Al", -9.83, 10.42, 5.12], ["Al", 0.23, 10.21, 6.7], ["Al", 1.07, 12.27, 5.0], ["Al", -11.97, 14.52, -4.9], ["Al", -1.45, 12.14, 3.97], ["Al", -6.9, 3.88, 1.59], ["Al", -10.02, 14.55, 2.27], ["Al", -3.96, 12.57, 5.08], ["Al", -7.25, 16.26, -0.66], ["Al", -4.83, 4.03, -0.33], ["Al", -9.64, 4.04, 0.69], ["Al", -2.05, 4.5, 1.43], ["Al", -5.38, 6.17, 2.73], ["Al", -12.62, 8.36, -3.16], ["Al", -6.23, 6.32, -0.42], ["Al", -0.37, 6.1, 4.19], ["Al", -7.92, 6.6, 3.49], ["Al", -3.88, 12.48, -5.92], ["Al", -3.16, 18.66, 2.8], ["Al", -13.69, 10.42, -1.07], ["Al", -11.49, 10.34, -4.77], ["Al", -8.64, 10.61, -0.73], ["Al", -4.77, 10.68, -3.95], ["Al", -14.91, 10.34, 2.63], ["Al", -1.4, 1.91, -0.76], ["Al", -11.19, 10.25, 0.23], ["Al", -3.7, 7.72, 4.97], ["Al", -12.49, 10.11, 3.66], ["Al", -7.27, 12.06, 1.32], ["Al", 0.81, 14.36, -2.04], ["Al", -1.53, 14.38, -0.56], ["Al", -13.24, 4.15, -5.24], ["Al", -11.15, 16.53, -6.87], ["Al", -10.63, 4.36, -4.23], ["Al", -11.45, 6.18, -2.31], ["Al", -14.16, 6.06, -3.31], ["Al", -12.87, 6.35, 1.05], ["Al", -7.23, 6.19, -4.27], ["Al", 0.07, 4.22, 0.0], ["Al", -11.75, 18.9, -3.41], ["Al", -10.35, 6.12, 2.3], ["Al", 1.06, 16.32, 4.8], ["Al", -4.0, 4.75, 4.79], ["Al", 1.28, 15.05, 0.67], ["Al", -8.63, 18.5, -1.19], ["Al", -1.73, 16.38, 3.85], ["Al", -9.01, 1.86, -3.96], ["Al", -10.25, 14.43, -8.73], ["Al", -6.52, 2.49, -2.58], ["Al", -15.85, 8.24, 4.46], ["Al", -12.96, 8.19, 5.57], ["Al", -5.89, 8.29, 6.47], ["Cu", -4.09, 16.37, 2.75], ["Cu", -12.23, 16.42, -0.44], ["Cu", -9.64, 16.45, 0.57], ["Cu", -4.98, 10.27, -6.52], ["Cu", -4.74, 14.2, -4.2], ["Cu", -5.32, 12.46, -2.2], ["Cu", -0.62, 12.28, -2.26], ["Cu", -7.7, 12.76, -1.37], ["Cu", -8.59, 12.49, -5.61], ["Cu", -3.1, 12.48, -3.34], ["Cu", -10.14, 12.58, -1.77], ["Cu", -12.23, 12.31, -0.49], ["Cu", -9.69, 12.34, 0.76], ["Cu", -2.9, 14.13, 3.4], ["Cu", 1.69, 14.57, 3.08], ["Cu", -5.31, 14.34, 3.93], ["Cu", -0.74, 14.44, 2.04], ["Cu", -3.66, 14.58, 0.88], ["Cu", -0.51, 14.32, 4.54], ["Cu", -7.76, 14.34, 3.37], ["Cu", -3.46, 8.42, -3.7], ["Cu", -7.42, 8.48, -0.77], ["Cu", -11.75, 8.39, 1.79], ["Cu", -4.15, 8.28, 2.24], ["Cu", -12.32, 8.18, -0.7], ["Cu", -6.07, 8.32, 3.97], ["Cu", -13.79, 7.84, 3.16], ["Cu", -11.71, 12.38, -9.12], ["Cu", -1.79, 10.33, -3.23], ["Cu", 0.46, 10.34, -4.54], ["Cu", -3.8, 10.27, -1.74], ["Cu", -5.67, 10.4, 2.37], ["Cu", -5.0, 10.29, 5.1], ["Cu", -5.88, 10.74, -0.23], ["Cu", -3.55, 10.42, 0.83], ["Cu", -8.27, 4.15, -3.17], ["Cu", -7.54, 4.16, -0.73], ["Cu", -7.39, 10.31, 5.93], ["Cu", -2.48, 4.02, -1.0], ["Cu", -10.24, 4.15, -1.74], ["Cu", -11.38, 14.71, -2.47], ["Cu", 0.55, 12.3, 2.53], ["Cu", -6.63, 14.72, -2.62], ["Cu", -7.29, 14.67, -5.22], ["Cu", 0.19, 12.74, 0.07], ["Cu", -9.12, 14.9, -1.42], ["Cu", 0.12, 7.0, -2.16], ["Cu", -2.07, 6.27, -3.18], ["Cu", -1.49, 6.18, -0.48], ["Cu", -11.03, 14.36, 0.09], ["Cu", -1.2, 12.25, 6.36], ["Cu", -10.6, 8.67, -6.69], ["Cu", -3.98, 6.31, -1.64], ["Cu", -8.08, 14.36, 0.76], ["Cu", -5.17, 16.71, -2.05], ["Cu", -8.21, 16.58, -3.09], ["Cu", -4.23, 4.07, 2.35], ["Cu", -12.25, 4.46, -0.4], ["Cu", -2.56, 16.57, -1.24], ["Cu", -10.46, 17.12, -1.89], ["Cu", -2.8, 6.23, 3.2], ["Cu", -6.18, 6.19, 5.27], ["Cu", 1.05, 6.49, 0.44], ["Cu", -3.83, 6.2, 0.79], ["Cu", -10.23, 8.13, -4.18], ["Cu", -4.47, 6.35, 7.1], ["Cu", -5.72, 18.33, 2.31], ["Cu", -2.15, 6.56, 8.12], ["Cu", -2.09, 5.71, 5.85], ["Cu", -6.29, 18.56, -0.2], ["Cu", -0.4, 18.41, 4.42], ["Cu", -6.3, 12.36, -6.69], ["Cu", -14.29, 8.44, 0.78], ["Cu", -11.33, 10.38, -2.27], ["Cu", 0.61, 8.23, 2.32], ["Cu", -6.83, 10.53, -2.47], ["Cu", -7.11, 10.39, -4.99], ["Cu", -0.22, 8.52, -0.17], ["Cu", -1.56, 8.45, 3.78], ["Cu", -3.49, 8.69, 7.46], ["Cu", -10.26, 10.33, 2.51], ["Cu", -1.3, 8.17, 6.25], ["Cu", -4.06, 1.86, -1.71], ["Cu", -1.65, 14.4, -3.02], ["Cu", -12.67, 4.0, -2.81], ["Cu", -2.51, 14.44, -5.33], ["Cu", -3.39, 2.22, 0.7], ["Cu", -3.9, 14.57, -1.83], ["Cu", -6.03, 5.04, -2.46], ["Cu", -12.17, 6.51, -4.79], ["Cu", -8.46, 6.31, -1.85], ["Cu", -1.75, 4.01, 3.89], ["Cu", -4.57, 6.22, -4.17], ["Cu", 0.33, 16.67, 2.34], ["Cu", -10.47, 6.41, -0.12], ["Cu", -8.18, 6.09, 1.05], ["Cu", -9.76, 14.64, -6.14], ["Cu", -8.25, 7.97, 5.51], ["Cu", -5.09, 14.58, -6.66], ["Cu", 2.16, 12.09, -1.42]]}, "notes_on_the_results": {"doubts": ["In the relaxation up to 38% of a cell's atoms on sites moved by over 0.6 Å, so the lattice has partly rebuilt itself, and the name says only how it began.", "A cell changed its shape by 6%, which a film's surroundings might not allow.", "A relaxation stopped early, with forces of up to 0.14 eV/Å and pressures of up to 0.3 GPa."]}, "run_times": ["relaxations with the learned potential PET-MAD, and not DFT, 4 runs (200 atoms): 27 to 1,121 s each on 4 vCPUs (AMD EPYC, Intel Xeon).", "PBEsol relaxation, in VASP, 9 runs (200 atoms): 1,139 to 4,981 s each on 32 vCPUs (AMD EPYC, Intel Xeon).", "r²SCAN single point with optical matrix elements, in VASP, 6 runs (200 atoms): 2,414 to 3,936 s each on 32 vCPUs (AMD EPYC, Intel Xeon).", "PBEsol single point with optical matrix elements, in VASP, 6 runs (200 atoms): 1,475 to 2,183 s each on 32 vCPUs (AMD EPYC, Intel Xeon).", "LDA single point with optical matrix elements, in VASP, 6 runs (200 atoms): 1,342 to 2,407 s each on 32 vCPUs (AMD EPYC, Intel Xeon)."]}